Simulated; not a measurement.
{"formula": "Ti6ZnSb", "space_group": "P-6m2", "property": "Mössbauer parameters", "of": {"nucleus": "121Sb"}, "method": {"name": "r²SCAN", "program": "dft", "known_error": "In our tests its isomer shifts missed 16 measured ones by 0.5 mm/s on average, and its quadrupole couplings missed 83 measured ones of various elements, three of them Sb's, by 10% in the median."}, "notes": ["The parameters are for atoms at rest. Velocities are for the γ ray of 37.13 keV. The coupling is eQVzz, for the ground level's tabulated quadrupole moment Q of −543 mb (Stone, IAEA, INDC(NDS)-0833, 2021).", "The hyperfine field rests on the calculated magnetic order, leaves out its orbital and dipolar parts, and isn't given as a value. At Sb in Pd₂MnSb it was 15% too large (Phys. Rev. C 13, OSTI 7362589).", "The isomer shift is against InSb, from the density at the nucleus by a straight line that is fitted to the measured shifts of 16 sites. In our tests that line put InSb itself at +0.47 mm/s, and not at zero. How well it ranks similar crystals hasn't been tested.", "Spin–orbit coupling is left out, which can move the gradients at and beside Sb. In our tests it moved some heavy elements' by next to nothing, and Bi's in Bi₂Se₃ by over half.", "The gradients are those of the magnetic state, whose order, uneven filling of the orbitals or slight distortion can give a site a gradient or an asymmetry that the structure's symmetry forbids."], "caution": "The crystal's structure or ground state is in some doubt; see the notes after the results.", "structure": {"cell": {"a": 5.765, "c": 4.703}, "sites": [["Ti", "3j", 0.4998, 0.5002, 0], ["Ti", "3k", 0.8349, 0.1651, 0.5], ["Zn", "1a", 0, 0, 0], ["Sb", "1d", "1/3", "2/3", 0.5]], "relaxed_in": "r²SCAN", "starting_structure": "a calculated one from the Alexandria database"}, "values": {"sites": {"Sb": {"isomer_shift_mm_per_s": 3.0, "quadrupole_coupling_mm_per_s": 0.04, "Vzz_1e21_V_per_m2": -0.088, "asymmetry": 0.42, "Vzz_axis": "along c", "contact_hyperfine_field_T": null}}}, "ground_state": {"method": "r²SCAN", "program": "dft", "energy_above_hull_meV_per_atom": 29, "magnetic_order": "antiferromagnetic", "kind_of_order_is_decided_in_this_method": false}, "notes_on_the_results": {"notes": ["At Sb the calculation gives a contact hyperfine field of size 0.3 T.", "By Löwdin's projections, Sb's valence shell holds 1.49 s and 3.91 p electrons, of which the p orbital along the axis of Vzz holds 1.32 electrons, and the two across it 1.29 each on average. These counts move charge from anions to cations, so they compare only between sites with like neighbours, and to about 0.03 electron. In our tests an imbalance of under 0.2 electron followed the gradient poorly. In a few test crystals an s electron was worth about −19 mm/s of shift, and a p electron +1.", "The remaining notes are on the crystal's structure and ground state.", "The magnetic order is undecided, since the lowest states are too close to rank with confidence. Only some starts reach its moments, and DFT often gives such a metal moments that the real one lacks, so this one's may not be real."]}, "run_times": {"this_property": ["r²SCAN single point with electric field gradients, 2 runs (16 atoms, spin-polarised): 3.9 min (336 k-points) and 12 min (720 k-points) on 16 vCPUs.", "r²SCAN single point (16 atoms, 550 k-points, spin-polarised): 5.0 min on 16 vCPUs (AMD EPYC).", "Together these used 5.7 vCPU-hours."]}}